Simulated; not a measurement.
{"what": "Modifying a surface, as before an etch: O replaced by S, on a rearranged form of bare monoclinic HfO₂(001)", "coverage": "1 exchange in the cell, which is 0.9 per nm², or 1/4 for each (1×1) cell of the unreconstructed face", "series": "The coverage changes, through 1, 3, 6, 9 and 12 in the cell.", "method": "Plane-wave PAW DFT in our DFT code, with a smooth cutoff centred on 570 eV, a Γ-centred 2×2 mesh, a dipole correction, and Gaussian smearing of 0.02 eV, extrapolated to zero. Slabs and gases were relaxed in r²SCAN+rVV10. RPBE, rev-vdW-DF2 and HSE06 are single points on the r²SCAN+rVV10 structures and lattice, and of those only rev-vdW-DF2 has dispersion. The cell keeps the untreated lattice, so a modified layer can be strained. Energies have no zero-point, thermal or spin–orbit terms, and none is a barrier. Each slab's energy had a search for lower electronic states, spin-polarised ones included (a lighter one in HSE06). Each gas is the lowest of a few shapes, in each functional's own lowest spin, which needn't be the measured ground state.", "starting_surface": "Hf₃₂O₆₄, over 105.5 Å². The slab was cut from the bulk crystal, with 4 trilayers, of which the lowest is held. Its back is bare and relaxed. All that, and any count in its name, describes the surface as it was first made. A further search with nothing added, on learned potentials and then in DFT, found a rearranged form, which is the start here. Its energy against the first, in eV a cell, is -0.35 in r²SCAN+rVV10, -0.07 in RPBE and -0.15 in rev-vdW-DF2. Back bonds broken: 2 Hf–O. New ones: 2 Hf–O. A real surface needn't have this form.", "search": "Basin hopping with short anneals, on the learned potentials PET-MAD-XS and PET-MAD-S (1.6), which have no spin, tried 5,503 structures, with the added atoms on the surface, in its bonds and beneath it. The lowest from a search that began on the surface as it was first made was a start and a candidate too. The lowest structures on like materials were also tried here, first on a learned potential. The surface's own atoms could move, but none was added or lost beyond the exchange, which fixes only the net composition. A structure didn't count if a molecule had come off, if two like added atoms had bonded, if one lay among the held atoms, or if it stood over 6 Å above the starting top. DFT calculated 10 of them and relaxed 5, with PET-MAD-S choosing the optimiser's steps. The lowest in this cell needn't be the real surface's form, nor one that it can reach.", "known_errors": "This surface's values haven't been checked against measurements. On elemental metals, r²SCAN+rVV10 overbound 14 measured adatoms by a mean 12% of their bonds (0.41 eV), and RPBE erred by 5%. Against nine measured enthalpies of reactions among main-group gases, the bare electronic energies were off by a mean 2% (0.16 eV) in r²SCAN+rVV10, 8% in RPBE, 5% in rev-vdW-DF2 and 2% in HSE06. Against four of tungsten's fluorides, which also lack spin–orbit coupling, r²SCAN+rVV10 overbound by a mean 7% (0.9 eV). Removal energies haven't been checked against measurements, and aren't etch rates. They can jump by several eV between coverages, with how well the hole heals. Of about 1,600 whose remaining atoms another calculation also reached, a fifth were over 10% lower with the rest in its lowest known form. RPBE's removal energies can be far below the others'. In one test each on Si, TiN and HfO₂, relaxing the slabs in RPBE at its own volume raised them by 1, 5 and 19% (up to 0.65 eV), which closed under a fifth of that difference. A second search, twice as hard and from another seed, ended over 0.05 eV a cell above or below the first in 3 of 78 plain overlayers, and in 33 of 76 rebuilt layers. Those 33 differed by a median 3% of the mean reaction energy (0.04 eV), and four by over 10%. On the same structures and one k-point, VASP differed from our DFT code by a mean 0.7% in both 173 reaction energies (0.01 eV) and 100 removal energies (0.03 eV).", "lowest_structure_in_r²SCAN+rVV10": "The added atoms lie on the surface, and break none of its back bonds.", "reaction_energies_eV (negative is downhill)": [{"reaction": "O(surface) + H₂S(g) → S(surface) + H₂O(g)", "mean_from_the_starting_surface": {"r²SCAN+rVV10": -0.37, "RPBE": -0.13, "rev-vdW-DF2": -0.28, "HSE06": -0.3}, "methods_on_its_sign": "they agree"}, {"reaction": "O(surface) + 1/2 S₂(g) → S(surface) + 1/2 O₂(g)", "mean_from_the_starting_surface": {"r²SCAN+rVV10": 1.3, "RPBE": 1.47, "rev-vdW-DF2": 1.37, "HSE06": 1.37}, "methods_on_its_sign": "they agree"}], "the_modified_layer": {"about": "All in r²SCAN+rVV10, as means over each group. For the surface's own atoms, two numbers are the values before and after the modification. Bonds are judged by distance. A back bond joins two of the starting surface's atoms, other than H and terminal groups, and counts as broken once it's 25% longer or another atom has gone into it. ICOHP (more negative for a stronger covalent bond, and not a bond energy) and the bond order ICOBI come from our DFT code's own, still provisional projection, and compare only between bonds of the same elements. Bader's charges are left out where their basins are in doubt. Löwdin's depend on the projection, and show only trends.", "added_atoms": [{"atoms": "1 S, bonded to 3 Hf", "height_over_those_Å": 1.05, "Bader_charge_e": -1.25, "Löwdin_charge_e": -0.61, "S–Hf": {"length_Å": 2.702, "range_Å": [2.46, 2.83], "ICOHP_eV": -3.48, "ICOBI": 0.62}}], "lowest_and_highest_added_atom_over_the_starting_top_Å": [0.02, 0.02], "mean_distance_to_the_nearest_like_added_atom_Å": {"S": 10.18}, "the_surface's_atoms": [{"atoms": "3 Hf, bonded to 1 S of the added atoms", "rise_Å": 0.02, "Bader_charge_e": [2.66, 2.62], "change_of_Löwdin_charge_e": -0.08, "back_bonds_an_atom": {"before": 5.3, "kept": 4.7, "lost_in_the_exchange": 0.7}, "kept_back_bonds": {"to": "O", "length_Å": [2.088, 2.081], "ICOHP_eV": [-5.12, -5.21], "ICOBI": [0.647, 0.665]}}], "broken_back_bonds_in_the_cell": 0}, "levels_eV": {"about": "The edges are the highest filled and lowest empty levels on the mesh, from the vacuum over the top face. The whole slab's are often states of its untreated back, so the upper half's take only levels with a third or more of their weight above about the starting slab's middle, and can jump by 1 eV or more as a level crosses that share. They are a thin slab's, which may be surface states, and aren't the bulk's ionisation energy or electron affinity.", "edges": {"r²SCAN+rVV10": {"before": {"whole_slab": [-7.71, -3.46], "upper_half": [-8.09, -3.24]}, "after": {"whole_slab": [-7.24, -3.59], "upper_half": [-7.24, -3.35]}}, "HSE06": {"before": {"whole_slab": [-8.45, -3.1], "upper_half": [-8.83, -2.92]}, "after": {"whole_slab": [-7.71, -3.23], "upper_half": [-7.71, -3.04]}}}, "rise_of_the_vacuum_level_over_the_held_atoms'_potential": {"r²SCAN+rVV10": 0.13, "RPBE": 0.14, "rev-vdW-DF2": 0.12, "HSE06": 0.12}}, "other_structures": {"others_that_r²SCAN+rVV10_relaxed_to_within_0.01_to_0.2_eV_a_cell": 1, "some_with_other_sites_or_bonds (which needn't be the next lowest)": [{"r²SCAN+rVV10_energy_above_this_one_eV_a_cell": 0.14, "added_atoms": "1 S bonded to 2 Hf. Broken bonds of the surface's own: 1. New ones: 1."}]}, "structure": {"about": "Relaxed in r²SCAN+rVV10, in Cartesian Å, and without its 56 deepest atoms.", "cell": [[10.179, 0.0, 0.0], [0.0, 10.368, 0.0], [0.0, 0.0, 29.0]], "added": ["S 6.09 9.66 12.05"], "others": ["O 7.67 1.98 12.01", "O 2.68 1.83 12.00", "O 2.84 6.51 11.93", "O 7.91 6.48 11.92", "O 2.17 9.45 11.87", "O 5.40 4.27 11.82", "O 0.39 4.17 11.72", "Hf 3.61 0.30 11.18", "Hf 8.45 0.51 11.07", "Hf 9.19 5.38 10.95", "Hf 4.02 5.37 10.94", "Hf 6.45 3.00 10.82", "Hf 1.46 2.79 10.82", "Hf 2.00 7.87 10.74", "Hf 6.94 7.76 10.73", "O 10.08 1.49 10.44", "O 0.22 6.85 10.41", "O 5.03 1.68 10.35", "O 5.29 6.73 10.25", "O 8.44 9.06 9.98", "O 3.03 3.90 9.85", "O 8.16 3.93 9.84", "O 3.45 9.08 9.67", "O 2.69 1.23 9.42", "O 7.72 1.26 9.38", "O 8.05 6.45 9.30", "O 2.92 6.45 9.29", "O 0.95 8.83 9.03", "O 5.75 3.75 8.96", "O 0.69 3.62 8.95", "O 6.11 8.66 8.87", "Hf 9.54 7.67 8.54", "Hf 4.27 2.36 8.53", "Hf 9.36 2.35 8.50", "Hf 4.41 7.61 8.41", "Hf 2.04 4.94 8.11", "Hf 2.12 10.13 8.09", "Hf 7.17 4.97 8.08", "Hf 7.11 10.12 8.04"]}, "run_times": ["r²SCAN+rVV10 relaxation of the starting surface in our DFT code, with other functionals' single points, 2 runs (96 atoms): 621 to 896 s each on 16 vCPUs (AMD EPYC).", "r²SCAN+rVV10 relaxations of a gas in our DFT code, with other functionals' single points, 4 runs (2 to 3 atoms): 143 to 800 s each on 8 vCPUs (AMD EPYC).", "relaxations with the treatment undone, on the learned potential PET-MAD-S (1.6): 447 s on 16 vCPUs (AMD EPYC).", "HSE06 single points in our DFT code, from r²SCAN+rVV10's states, 2 runs (96 atoms): 2,019 to 2,547 s each on 32 vCPUs (AMD EPYC 9755, Intel Xeon).", "basin hopping on the learned potentials PET-MAD-XS and PET-MAD-S (1.6), 3 runs (96 atoms): 794 to 1,270 s each on 16 vCPUs (AMD EPYC, Intel Xeon).", "r²SCAN+rVV10 relaxations of a coverage's candidates in our DFT code, with other functionals' single points (96 atoms): 4,990 s on 16 vCPUs (Intel Xeon).", "relaxations with a learned potential, and not DFT (96 atoms): 1 s on one shared H100."]}